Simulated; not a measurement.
{"formula": "MnRh5Ir2", "space_group": "I4/mmm", "property": "plasma frequency and Fermi velocity", "method": {"name": "r²SCAN", "program": "The DFT code and BoltzTraP2 26.3.1", "known_error": "In our tests on 28 metals, its plasma frequencies missed the measured ones by 13% in the median and were mostly too high, most of all in the magnets Fe and FeSn, at 1.7 and 2.6 times the measured."}, "notes": ["BoltzTraP2 interpolated the bands from 1066 irreducible k-points. The sums over the Fermi surface are at 300 K, without spin–orbit coupling. The plasma frequency is Drude's, unscreened. All electrons are taken to have one mean free path λ, which isn't calculated. Correlations that make electrons heavier are left out.", "These are the figures of the magnetic order that is given, and can change much with that order.", "The remaining notes are on the crystal's structure and ground state.", "r²SCAN can give a metal moments that are too large, or that the real one lacks, and can choose the wrong order."], "structure": {"cell": {"a": 3.804, "c": 15.339}, "sites": [["Mn", "2a", 0, 0, 0], ["Rh", "2b", 0, 0, 0.5], ["Rh", "8g", 0, 0.5, 0.1266], ["Ir", "4e", 0, 0, 0.2508]], "relaxed_in": "r²SCAN", "starting_structure": "a calculated one from the Alexandria database"}, "values": {"plasma_frequency_eV": 5.52, "rms_fermi_velocity_1e5_m_per_s": 4.28, "resistivity_times_mean_free_path_1e-16_ohm_m2": 7.5, "lowest_plasma_frequency_eV": 4.51, "highest_plasma_frequency_eV": 5.97, "resistivity_times_mean_free_path_along_best_axis_1e-16_ohm_m2": 6.59, "resistivity_times_mean_free_path_along_worst_axis_1e-16_ohm_m2": 10.3, "spin_polarisation_of_current_percent": 22}, "ground_state": {"method": "r²SCAN", "program": "dft", "energy_above_hull_meV_per_atom": 14, "magnetic_order": "ferromagnetic"}, "notes_on_the_results": {"notes": ["The plasma frequency is 5.97 eV in the ab plane and 4.51 along c, with a root mean square of 5.52.", "The resistivity times λ is 6.59 × 10⁻¹⁶ Ω m² in the ab plane and 10.3 along c, with a harmonic mean of 7.50.", "The mean plasma frequency is 4.30 eV for the majority spin and 3.46 eV for the minority spin, which add in squares. In these sums the two spins have 0.51 and 0.38 states per eV and atom, with root-mean-square velocities of 4.40 and 4.11 × 10⁵ m/s. With one relaxation time, the current's spin polarisation is 22%, in favour of the majority spin."]}, "run_times": {"this_property": ["r²SCAN single point with band energies, 9 runs (8 atoms, 784 k-points, spin-polarised): from 12 s (bands at 72 k-points) to 28 s (bands at 356 k-points) on 16 vCPUs (AMD EPYC), summing to 3.4 min.", "BoltzTraP2, band interpolation and Boltzmann transport, 4 runs (8 atoms): from 7 s (22 bands, 72 irreducible k-points) to 18 s (25 bands, 1,066 irreducible k-points) on 4 vCPUs, summing to 43 s.", "Together these used 57 vCPU-minutes."]}}